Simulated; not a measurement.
{"subject": "Diffusion of one Ga adatom on bare MgO(100)", "series": ["Adatoms on bare MgO(100), in which the adatom changes", "Ga adatoms on bare faces of compounds and semiconductors, in which the substrate changes"], "substrate": "The cell has Mg₄₈O₄₈ and one adatom, in 11.87 × 11.87 Å at 90°, and is 19.7 Å high. The slab was cut from the bulk crystal, with 3 planes, of which the lowest is held. Its back is bare. Its lattice constants are r²SCAN+rVV10's. The clean slab was relaxed in each semilocal method, also from one random shake, which found nothing lower by over 0.02 eV.", "method": {"r²SCAN+rVV10": "Plane-wave PAW in the DFT code, with a cutoff of 570 eV (the middle of a smooth one), 2 × 2 k-points shifted off Γ, Gaussian smearing of 0.01 eV extrapolated to zero, and a dipole correction. Spin is collinear, with a free moment. Each site and saddle is converged to 0.03 eV/Å on DFT's own forces, and each saddle's DFT curvature along its path is negative or nearly zero, unless a doubt says otherwise. Forces had an SCF tolerance of 1e-6 eV an atom, which is looser than the default. Each energy had the default, and the program's search for lower electronic states.", "rev-vdW-DF2": "Converged in the same way in the same cell, with a cutoff of 510 eV. Its points began at r²SCAN+rVV10's, and it had no search of its own for other sites or paths.", "PBEsol": "Converged in the same way in the same cell, with a cutoff of 510 eV. Its points began at r²SCAN+rVV10's, and it had no search of its own for other sites or paths.", "HSE06+D3(BJ)": "Single points on r²SCAN+rVV10's structures, at 510 eV, with the search for lower electronic states. D3 has its published weights, under which its coefficients can jump along a path, so the barriers are HSE06's without it. Only each route's highest saddle was repeated.", "search": "The learned potential PET-MAD-S v1.6.0 and then PET-OMAD-S v1.0.0, corrected to this case's 26 r²SCAN+rVV10 points, proposed the structures. From 6 unlike places it found 1 site and traced 1 path between sites. Exchange with the surface's atoms isn't covered. Every energy here is DFT's, but which sites a saddle joins, and the stability of each point in other directions, rest on that corrected potential. Routes that stop at a minimum beneath the surface weren't sought.", "left_out": "The energies have no zero-point or thermal part, and no spin–orbit coupling. The cell is neutral, and the surface has no defects but those named."}, "known_errors": ["Against 87 measured barriers on flat faces, mostly of metals, r²SCAN+rVV10's median error is 26% (0.08 eV), more often too high than too low, which misses our mark of 20%. Between cases that share an adatom or a substrate and differ by over 0.1 eV, it has the right order in 169 of 186 pairs, with a mean error of 47% of the mean difference. The measurements have errors too, and those of different laboratories sometimes differ severalfold. Only 9 of them aren't on metals (Ge(001), Si(001), TiO2(110), graphene), and there the median error is 31% (0.09 eV), or 26% in PBEsol.", "Against 26 measured adsorption energies of metal atoms, nearly all on metals, r²SCAN+rVV10's median error is 26% (0.53 eV; always guessing the measured median gives 15%), and it binds too strongly in 21. That misses our mark of 10%.", "A harder search from other starts, begun on another potential, was made for 19 random cases of this sort (4 slower ones, on the less symmetric faces above all, had not ended, and may do worse). It changed 1 of 18 barriers by over 0.03 eV (+0.12 eV), and 3 more had a value in only one of the searches. Rearranged structures are only met by chance, and it met one over 0.1 eV below the usual search's lowest in 4 of those cases. In one its lowest site was 0.1 eV (3%) lower.", "Thicker or wider slabs of this sort weren't tried with an adatom."], "meanings": "An adsorption energy is from the clean slab and the free atom, and is negative where the atom binds. A barrier for hopping is the highest saddle on the lowest route that was found from the adatom's lowest site to a copy of it, less that site's energy. A structure counts as rearranged, and not as a site, if an atom of the slab has left its place, or if the adatom lies over 2 Å below where it would touch the slab from above (by covalent radii).", "doubts": ["Some of these results are doubtful; see the notes after them."], "energies_eV": {"barrier for hopping, in the easiest direction": {"r²SCAN+rVV10": 0.117, "rev-vdW-DF2": 0.067, "PBEsol": 0.071, "HSE06": 0.11}, "adsorption energy": {"r²SCAN+rVV10": -1.063, "rev-vdW-DF2": -0.851, "PBEsol": -0.98, "HSE06+D3(BJ)": -1.042}}, "agreement_between_methods": ["The barrier for hopping spans 0.050 eV among these 4 methods, or 55% of their mean size.", "The adsorption energy spans 0.212 eV among these 4 methods, or 22% of their mean size.", "They agree on the sign of each energy that more than one of them gives."], "rates_per_second": {"about": "At 25, 100, 250 and 400 °C, for crossing one copy of that saddle from the site that its barrier counts from, by transition-state theory with no tunnelling or recrossing. Every method takes r²SCAN+rVV10's prefactors, which treat the adatom alone, on a held slab, as a quantum harmonic oscillator. The prefactors haven't been checked against measurements, and an error of 0.1 eV in a barrier changes a rate 49-fold at 25 °C and 5.6-fold at 400 °C.", "hopping, in the easiest direction": {"prefactor": "1.4e12, 1.4e12, 1.4e12, 1.4e12 (from vibrations of 1.6, 2.0 and 4.2 THz at the site, and 2.9 and 3.4 THz across the saddle)", "note": "The barrier is under 3 kT from 25 °C in rev-vdW-DF2 and PBEsol, and from 250 °C in r²SCAN+rVV10 and HSE06. The motion is then no longer by separate hops, and the rate is only a scale.", "r²SCAN+rVV10": "1.5e10, 3.6e10, 1.0e11, 1.8e11", "rev-vdW-DF2": "1.0e11, 1.7e11, 3.1e11, 4.3e11", "PBEsol": "8.7e10, 1.5e11, 2.9e11, 4.1e11", "HSE06": "1.9e10, 4.5e10, 1.2e11, 2.1e11", "fastest_over_slowest": "7, 4.7, 3, 2.4"}}, "routes_in_r²SCAN+rVV10": {"barrier for hopping, in the easiest direction": "Routes of this height span the whole plane. On the corrected potential one of them has 1 move, of 3.0 Å, and advances by (0.0, 3.0) Å."}, "sites_and_saddles_in_r²SCAN+rVV10": {"lowest site": {"nearest_neighbours_A": "1 O at 2.09, 1 Mg at 3.04, 1 Mg at 3.05, 1 Mg at 3.13, 1 Mg at 3.14", "height_over_the_clean_slab's_outermost_atom_A": 2.2, "most_displaced_atom_of_the_slab": "O, by 0.11 Å", "adatom's_Bader_charge_e": -0.06, "adatom's_Hirshfeld_moment_muB": 0.6, "cell's_moment_muB": 1.0, "highest_filled_and_lowest_empty_level_at_the_sampled_k_points_from_the_vacuum_eV": {"r²SCAN+rVV10": [-3.08, -2.43], "HSE06+D3(BJ)": [-3.18, -2.08]}, "atoms_around_the_adatom_A": "Ga 0.00 0.00 0.00; O 0.01 0.00 -2.09; Mg -1.51 -1.52 -2.16; Mg 1.53 1.52 -2.16; Mg -1.53 1.54 -2.26; Mg 1.54 -1.53 -2.26; O -2.96 0.02 -2.21; O 0.02 -2.96 -2.21; O -0.01 2.97 -2.21; O 2.98 -0.01 -2.21"}, "saddle of the hop": {"energy_over_the_lowest_site_eV": 0.117, "nearest_neighbours_A": "1 O at 2.56, 1 O at 2.57, 2 Mg at 2.72", "height_over_the_clean_slab's_outermost_atom_A": 2.18, "most_displaced_atom_of_the_slab": "Mg, by 0.09 Å", "adatom's_Bader_charge_e": -0.08, "adatom's_Hirshfeld_moment_muB": 0.62, "cell's_moment_muB": 1.0, "highest_filled_and_lowest_empty_level_at_the_sampled_k_points_from_the_vacuum_eV": {"r²SCAN+rVV10": [-3.19, -1.61], "HSE06+D3(BJ)": [-3.32, -1.42]}, "adatom's_rough_share_of_the_motion_along_the_path": 0.96, "atoms_around_the_adatom_A": "Ga 0.00 0.00 0.00; O 0.00 -1.45 -2.11; O 0.00 1.46 -2.11; Mg -1.57 0.01 -2.22; Mg 1.58 0.01 -2.22; Mg -1.49 -2.96 -2.20; Mg 1.50 -2.96 -2.20; Mg -1.49 2.97 -2.20; Mg 1.50 2.97 -2.20; O -2.98 -1.49 -2.21; O -2.98 1.50 -2.21; O 2.99 -1.49 -2.21; O 2.99 1.50 -2.21"}}, "clean_surface": {"band_edges_on_a_Γ_centred_2x2_mesh_from_the_vacuum_eV": {"r²SCAN+rVV10": [-5.46, -1.36], "HSE06+D3(BJ)": [-6.11, -1.22]}, "the_same_at_the_k_points_of_the_adatom's_runs,_which_can_miss_the_edges": {"r²SCAN+rVV10": [-5.54, -1.15], "HSE06+D3(BJ)": [-6.19, -1.01]}}, "free_atom": {"moment_muB": {"r²SCAN+rVV10": 1.0, "rev-vdW-DF2": 1.0, "PBEsol": 1.0, "HSE06+D3(BJ)": 1.0}}, "notes_on_the_results": {"doubts": ["For the saddle of the hop, the program warned in HSE06+D3(BJ) that D3's coefficients switch near this geometry, which affects the adsorption energy."]}, "run_times": ["r²SCAN+rVV10 relaxation of a clean slab (96 atoms): 101 s on 16 vCPUs (AMD EPYC).", "search for sites and paths on the learned potential PET-MAD-S v1.6.0 (97 atoms): 60 s on 8 vCPUs (Intel Xeon).", "r²SCAN+rVV10 single points that steer the search in the DFT code, 5 runs (97 atoms): 10 to 22 s each on one H100.", "search for sites and paths on the learned potential PET-OMAD-S v1.0.0, corrected to the DFT points so far, 3 runs (97 atoms): 108 to 150 s each on 8 vCPUs (Intel Xeon).", "r²SCAN+rVV10 points that settle a minimum, and its search for lower states, in the DFT code (97 atoms): 98 s on one H100.", "r²SCAN+rVV10 points that settle a saddle, and its search for lower states, in the DFT code (97 atoms): 65 s on one H100.", "r²SCAN+rVV10 single point of a clean slab, with the search for lower states, in the DFT code (96 atoms): 78 s on 16 vCPUs (AMD EPYC).", "r²SCAN+rVV10 states of a free atom in the DFT code (1 atoms): 394 s on 8 vCPUs (Intel Xeon).", "r²SCAN+rVV10 single point of a clean slab, for its band edges, in the DFT code (96 atoms): 11 s on one H200.", "r²SCAN+rVV10 single points for the adatom's vibrations in the DFT code, 2 runs (97 atoms): 25 to 38 s each on one H100.", "rev-vdW-DF2 relaxation of a clean slab, 2 runs (96 atoms): 23 to 86 s each on 16 vCPUs (AMD EPYC).", "rev-vdW-DF2 single point of a clean slab, with the search for lower states, in the DFT code (96 atoms): 56 s on 16 vCPUs (AMD EPYC).", "rev-vdW-DF2 states of a free atom in the DFT code (1 atoms): 200 s on 8 vCPUs (AMD EPYC).", "rev-vdW-DF2 points that settle a minimum, and its search for lower states, in the DFT code (97 atoms): 33 s on one H100.", "rev-vdW-DF2 points that settle a saddle, and its search for lower states, in the DFT code (97 atoms): 120 s on one H100.", "PBEsol relaxation of a clean slab, 2 runs (96 atoms): 11 to 59 s each on 16 vCPUs (AMD EPYC).", "PBEsol single point of a clean slab, with the search for lower states, in the DFT code (96 atoms): 64 s on 16 vCPUs (AMD EPYC).", "PBEsol states of a free atom in the DFT code (1 atoms): 43 s on 8 vCPUs (AMD EPYC).", "PBEsol points that settle a minimum, and its search for lower states, in the DFT code (97 atoms): 43 s on one H100.", "PBEsol points that settle a saddle, and its search for lower states, in the DFT code (97 atoms): 45 s on one H100.", "HSE06+D3(BJ) single point of a clean slab, with the search for lower states, in the DFT code (96 atoms): 37 s on one H200.", "HSE06+D3(BJ) states of a free atom in the DFT code (1 atoms): 113 s on 8 vCPUs (AMD EPYC).", "HSE06+D3(BJ) single point of a clean slab, for its band edges, in the DFT code (96 atoms): 11 s on one H200.", "HSE06+D3(BJ) single points, with the search for lower states, in the DFT code (97 atoms): 68 s on one H100."]}